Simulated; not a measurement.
{"property": "capture of carriers at a defect's level", "host": "monoclinic ZrO₂", "formula": "ZrO2", "space_group": "P2_1/c", "defect": "Pd on a site of Zr", "symbol": "Pd_Zr", "level": "(+2/+1)", "method": "Every value is calculated by DFT, and not measured, in our plane-wave PAW DFT code. Each is under its method's name: the screened hybrid HSE06; DD-r²SCAN, which is r²SCAN with a share of 1/ε∞ = 0.206 of unscreened exact exchange; the middle-range hybrid HISS; or plain r²SCAN, whose gap is too narrow. The cell has 144 sites, on r²SCAN's lattice, with one mean-value k-point and smooth cutoffs centred on 510 eV (HSE06 and HISS) and 540 eV (DD-r²SCAN and r²SCAN). Each charge's start came from a search of many sites, shapes and spins in r²SCAN and HSE06. HSE06 relaxed those starts. To find two states that a downhill path joins, one charge's structure is then given the other charge and relaxed. Each method relaxed both states at those spins, and followed each along the line through the minima, with closed shells kept unpolarised. Lower electronic states were searched for at both minima's structures, and not at the other points. The points take a looser SCF tolerance than the default, which moved a test's energy by under 0.2 meV. Where the carrier leaves its orbital on the defect, the difference of the two curves is extended as a straight line. Levels have Kumagai and Oba's correction (Phys. Rev. B 89, 195205), and count from that method's own band edges. The ions beyond the cell are added, as a second vibration that a point charge displaces, to the relaxation energies, Huang–Rhys factors, light, barriers and cross-sections. Cross-sections follow Alkauskas, Yan and Van de Walle (Phys. Rev. B 90, 075202), on each method's anharmonic curves. All take HSE06's electron–phonon coupling with the bands within 26 meV of the edge, uncorrected for the cell's charge, and a point charge's Sommerfeld factor at HSE06's harmonic mean mass. That analysis is by our own code. There is no spin–orbit coupling, dispersion term, vibrational entropy or narrowing of the gap by vibrations.", "lab_check": {"result": "This kind missed most of the marks that were set before it was compared with measurements. Only its levels passed. The figures are HSE06's, mostly for Si, Ge and GaN, and no gate oxide or silicon nitride was checked.", "levels": "Passed in HSE06 and DD-r²SCAN, and missed in the other two. 55 of 57 were found, and missed by 0.13 eV on average (10% of the gap), and by up to 0.67. DD-r²SCAN's missed by 0.13, HISS's by 0.18 and r²SCAN's by 0.28. Differences within a host missed by 0.14 eV, which is 90% of their mean size, though those over 0.2 eV had the right sign in 93% of pairs. The only three in oxides (Ga₂O₃ and ZnO) were all about 0.4 eV too shallow (34 to 71% of their depth). HSE06's gaps of GaN and AlN are 8% too narrow, and the other hybrids' 5 to 16% too wide. Oxides' gaps may be further off.", "relaxation_energies": "Missed. 20 were too large by 0.17 eV on average (53% of the measured mean), as an offset and not a factor, and the other hybrids' were larger still. In GaN about 0.07 eV of that comes from how the measured ones are defined. Changes within a host were good to 28%, and those over 0.1 eV had the right sign in 96% of pairs. Ten phonon energies were 37% too low, largely as they leave out the ions beyond the cell.", "light": "Missed. All 16 energies were too low, by 0.45 eV on average (17%; DD-r²SCAN's missed by 12% and HISS's by 11%) and by up to 1.3 in ZnO, though changes over 0.2 eV within a host all had the right sign. Ten widths in GaN were within 11% on average, but their order was unreliable.", "cross_sections": "Missed badly. 30 of 44 got a value. The 16 that release under three times their relaxation energy were off by a median factor of 10, and by up to 10⁵. The other 14 were off by a median factor of about 6,000, and by up to 10¹⁰ or more, nearly all too low, as were all 7 at attractive centres.", "barriers": "Missed. The cross-sections' own had a value for only 11, which missed by 0.02 eV on average, or as much as their size. Of the 16 classical barriers on the curves, 8 were under 0.1 eV, and the rest were 0.12 to 2.3 eV. So a high barrier or a small cross-section here doesn't show that the real capture is slow."}, "known_error": "A random sample, of 69 levels of 25 defects, was repeated in HSE06 in a cell about twice as large, at one k-point. In gaps over 2 eV the levels moved by 0.3% of the gap on average, the relaxation energies by 1.5% of their mean and the barriers by 5% of theirs. In narrower gaps those were 1.3%, 7% and 27%, the last mostly in a few cases. Cross-sections typically moved under twofold, but at worst by over 10⁵ (in Ge). By the later, fuller set of those repeats, about one in nine distances between the minima, and one in seven Huang–Rhys factors, moved by 10% or more. Searching 26 crossings in all coordinates changed their barriers by about 20% of their mean, and lowered 5 by over 0.1 eV. In a small cell, VASP's HSE06 repeated 172 sums of the two relaxation energies to 0.3% of their mean in the wider gaps, and to 0.5% in the narrower. In one more it ended in another electronic state, and was 55% higher. A barrier that rests on an extended curve is rough. Searching 47 defects again, with three times the random moves, found a state that was over 0.1 eV lower at 5 of their 154 stable charges (3%), all in oxides.", "definitions": "Q is the mass-weighted distance along the straight line from the higher charge's minimum (x = 0) to the lower's (x = 1). A charge's relaxation energy is its energy at the other's structure above its own minimum. Its phonon energy is from the cell's curvature along Q about that minimum, and its Huang–Rhys factor counts the phonons in its relaxation. A barrier on the curves is the least classical energy at which the two states meet, with the carrier at its band's edge. Tunnelling or a crossing off the line can make a real activation energy far lower, and a repulsive centre's field adds to it. Marcus's is (released − λ)²/4λ, for the mean relaxation energy λ, where the two are within twofold. A capture is inverted if it releases more than the final charge's relaxation energy. Light's energies are vertical ones, between the level and that band's edge. They're given where they lie in the gap and both charges keep the carrier on the defect, and don't show that it glows. A width is at half height, for a Gaussian. It takes one vibration along the line for all those in the cell, and so is narrower than they would give wherever soft and stiff ones both take part. A cross-section is for direct capture by many phonons alone, into one final structure, and is the coefficient over √(3kT/m), with the density-of-states mass. It leaves out capture through excited or hydrogen-like states, other vibrations, Auger capture and light, so a real one can be far larger. The carrier is taken to be in its band, though many oxides trap holes by themselves. A host's atom between the sites, with an empty site beside it, has sometimes just swung aside by about 1 Å, with its bonds whole. A small v is a vacancy.", "notes_with_values_in_HSE06_unless_they_name_another_method": ["In this host HSE06 traps a hole with no defect, about 0.18 eV from its band's edge. So a defect binds one only by as much as its level is deeper than that.", "Some of these results are doubtful; see the notes after them."], "band_gap_eV": {"HSE06": 5.29, "DD-r²SCAN": 6.01, "HISS": 6.14, "r²SCAN": 4.15}, "level_above_valence_band_eV": {"HSE06": 0.26, "DD-r²SCAN": 0.66, "HISS": 0.75}, "distance_between_the_minima_u½Å": {"HSE06": 2.55, "DD-r²SCAN": 2.66, "HISS": 2.77}, "longest_move_of_an_atom_Å": {"HSE06": 0.15, "DD-r²SCAN": 0.16, "HISS": 0.17}, "part_of_each_relaxation_energy_from_ions_beyond_the_cell_eV": 0.27, "states": [{"charge": 2, "net_spin_μB": 2, "structure_in_HSE06": "One Pd lies 0.34 Å from a 7-fold site of Zr, with 6 O at 1.95 to 2.10 Å.", "relaxation_is_a_rough_one_from_an_extended_curve_in": "HSE06, DD-r²SCAN and HISS", "relaxation_energy_eV": {"HSE06": 0.81, "DD-r²SCAN": 1.0, "HISS": 1.29}, "phonon_energy_meV": {"HSE06": 31, "DD-r²SCAN": 33, "HISS": 34}, "Huang_Rhys_factor": {"HSE06": 21.0, "DD-r²SCAN": 26.0, "HISS": 33.0}}, {"charge": 1, "net_spin_μB": 1, "structure_in_HSE06": "One Pd lies 0.35 Å from a 7-fold site of Zr, with 6 O at 1.94 to 2.11 Å.", "relaxation_energy_eV": {"HSE06": 1.21, "DD-r²SCAN": 1.31, "HISS": 1.43}, "phonon_energy_meV": {"HSE06": 36, "DD-r²SCAN": 37, "HISS": 37}, "Huang_Rhys_factor": {"HSE06": 29.0, "DD-r²SCAN": 32.0, "HISS": 34.0}}], "electron_capture": {"reaction": "Pd_Zr(+2) + e⁻ → Pd_Zr(+1)", "centre": "attractive", "energy_released_eV": {"HSE06": 5.03, "DD-r²SCAN": 5.35, "HISS": 5.39}, "barrier_rests_on_an_extended_curve_in": "HSE06, DD-r²SCAN and HISS", "barrier_on_the_curves_eV": {"HSE06": "over 2.5", "DD-r²SCAN": "over 2.5", "HISS": "over 2.5"}, "Marcus's_barrier_eV": {"HSE06": "over 2.5", "DD-r²SCAN": "over 2.5", "HISS": "over 2.5"}, "emitted_light_eV": {"HSE06": 3.82, "DD-r²SCAN": 4.04, "HISS": 3.95}, "its_width_at_0_K_eV": {"HSE06": 0.56, "DD-r²SCAN": 0.58, "HISS": 0.59}, "doubts_on_the_cross_section": "In HSE06 the capture releases over three times its relaxation energy, where one vibration gives far too little, and other routes usually take over. An attractive centre often captures much faster through its hydrogen-like states.", "direct_multiphonon_cross_section_at_300_K_cm²": {"HSE06": "under 1e-24", "DD-r²SCAN": "under 1e-24", "HISS": "under 1e-24"}, "in_HSE06": {"coupling_eV_per_u½Å": 0.0088, "coupling_taken_at": "Pd_Zr(+2)", "Sommerfeld_factor_at_300_K": 19.0}}, "hole_capture": {"reaction": "Pd_Zr(+1) + h⁺ → Pd_Zr(+2)", "centre": "repulsive", "energy_released_eV": {"HSE06": 0.26, "DD-r²SCAN": 0.66, "HISS": 0.75}, "barrier_rests_on_an_extended_curve_in": "DD-r²SCAN and HISS", "barrier_on_the_curves_eV": {"DD-r²SCAN": 0.04, "HISS": 0.07}, "Marcus's_barrier_eV": {"HSE06": 0.14, "DD-r²SCAN": 0.05, "HISS": 0.07}, "absorbed_light_that_frees_the_carrier_eV": {"HSE06": 1.47, "DD-r²SCAN": 1.97, "HISS": 2.18}, "direct_multiphonon_cross_section_at_300_K_cm²": {"HSE06": 3.3e-18, "DD-r²SCAN": 1e-16, "HISS": 3.2e-17}, "its_range_among_the_hybrids_in_decades": 1.5, "in_HSE06": {"coupling_eV_per_u½Å": 0.061, "coupling_taken_at": "Pd_Zr(+2)", "Sommerfeld_factor_at_300_K": 0.0033, "coefficient_at_300_K_cm³_per_s": 2.1e-11, "cross_section_cm²": {"150 K": 9.1e-20, "450 K": 2e-17}, "its_activation_energy_near_300_K_eV": 0.13}}, "agreement_between_methods": {"the_level_lies": {"in the gap's lower half": "HSE06, DD-r²SCAN and HISS"}, "the_lower_barrier_on_the_curves_is": {"the hole's": "HSE06, DD-r²SCAN and HISS"}, "the_electron's_capture_is": {"inverted": "HSE06, DD-r²SCAN and HISS"}, "the_hole's_capture_is": {"not inverted": "HSE06, DD-r²SCAN and HISS"}, "range_of_λ_among_the_hybrids_as_percent_of_its_mean": 30}, "atoms_in_HSE06": {"orbital_that_takes_the_carrier": "By Löwdin's projections at x = 0.5 and one k-point, which can make like atoms differ, it has 54% on O10 (mostly p), 12% on O7 (mostly p), 5% on O8 (mostly p) and 5% on O11 (mostly p), and 11% on the half of the atoms that is furthest from the defect.", "bonds_and_near_distances_that_change_most_Å_from_+2_to_+1": ["Zr3–O10 2.197 → 2.036", "Zr3–O9 2.142 → 2.285", "O10–Zr2 2.189 → 2.068", "O12–Zr2 2.180 → 2.262", "O10–Zr1 2.239 → 2.157", "O13–Zr2 2.084 → 2.162"], "columns": "atom | place at x = 0, in Å from the defect's middle | move to x = 1, in Å | moments at x = 0 and 1, in μB | Bader charges likewise", "nearest_atoms": ["Pd1 | 0.00 0.00 0.00 | 0.00 0.00 0.00 | 0.06 0.06 | 1.60 1.60", "O1 | -1.69 0.96 -0.04 | 0.00 0.01 -0.01 | 0.01 0.01 | -1.13 -1.14", "O2 | -0.73 -0.83 -1.60 | 0.00 -0.01 0.01 | 0.00 0.00 | -1.11 -1.11", "O3 | 1.05 1.37 -0.96 | 0.01 -0.01 0.00 | -0.01 -0.01 | -1.19 -1.20", "O4 | -0.99 -1.43 0.97 | -0.03 0.01 -0.01 | 0.82 0.83 | -0.69 -0.69", "O5 | 1.57 -1.20 -0.61 | -0.01 -0.01 0.00 | 0.00 0.00 | -1.24 -1.23", "O6 | 0.76 1.11 1.61 | -0.01 0.04 0.00 | 0.01 0.00 | -1.23 -1.24", "O7 | 1.39 -1.51 2.19 | -0.08 0.08 -0.03 | 0.10 0.00 | -1.28 -1.33", "Zr1 | 2.27 -2.72 0.70 | 0.00 -0.03 0.07 | 0.00 0.00 | 2.74 2.75", "O8 | 3.56 -6.01 3.59 | -0.01 -0.10 0.08 | 0.04 0.00 | -1.31 -1.33", "O9 | 0.73 -6.51 4.58 | 0.00 0.00 0.00 | 0.00 0.00 | -1.38 -1.39", "O10 | 3.10 -3.48 2.63 | 0.01 -0.05 -0.04 | 0.74 0.00 | -0.86 -1.33", "O11 | 3.48 -4.27 0.04 | 0.01 0.01 -0.07 | 0.03 0.00 | -1.33 -1.34", "Zr2 | 4.91 -2.28 2.93 | -0.12 -0.08 -0.01 | 0.01 0.00 | 2.73 2.73", "Zr3 | 1.77 -5.06 3.39 | 0.11 0.09 -0.04 | 0.00 0.00 | 2.74 2.73", "O12 | 5.95 -1.28 4.56 | -0.03 -0.02 0.00 | 0.00 0.00 | -1.38 -1.39", "O13 | 6.38 -1.20 1.93 | -0.04 -0.03 0.00 | 0.00 0.00 | -1.38 -1.39"]}, "curves_in_HSE06": {"columns": "x | Q in u½Å | the cell's energy in eV above its own minimum, of Pd_Zr(+2) | of Pd_Zr(+1). Brackets mark a point that the curve leaves out, as one charge's electrons are changing their state there or before it, and a dash one that wasn't obtained.", "points": ["-1.76 | -4.50 | 2.606 | –", "-1.30 | -3.33 | 1.406 | –", "-0.87 | -2.21 | 0.608 | –", "-0.45 | -1.14 | 0.157 | (1.176)", "0.00 | 0.00 | 0.000 | 0.942", "0.25 | 0.64 | 0.045 | 0.539", "0.50 | 1.28 | 0.169 | 0.244", "0.75 | 1.92 | 0.330 | 0.062", "1.00 | 2.55 | (0.420) | 0.000", "1.38 | 3.52 | (0.561) | 0.149", "1.75 | 4.48 | (1.000) | 0.613", "2.12 | 5.42 | (1.773) | 1.416", "2.50 | 6.38 | (2.945) | 2.619"]}, "host_crystal": {"primitive_cell_Å": ["5.1534 0.0000 -0.0098", "0.0000 5.2249 0.0000", "-0.8617 0.0000 5.2606"], "supercell_matrix": [[-1, -2, -1], [1, -2, 1], [-2, 1, 1]], "nearest_image_Å": 12.5, "means_over_directions_in_r²SCAN": {"optical_permittivity": 4.86, "static_permittivity": 20.1, "mean_longitudinal_optical_phonon_meV": 87}, "masses_of_one_band_and_valley_in_HSE06": {"electron": {"density_of_states": 3.1, "harmonic_mean": 1.4}, "hole": {"density_of_states": 3.3, "harmonic_mean": 2.6}}}, "notes_on_the_results": {"notes_with_values_in_HSE06_unless_they_name_another_method": ["This Pd_Zr(+2) lies 0.09 eV above the lowest that was found at that charge, and so is metastable. The level between the two charges' lowest states is at 0.35 eV from the valence band's edge.", "The search for starts, in HSE06 or r²SCAN, met a state well under its own lowest Pd_Zr(+2), at this charge or another, in which the host had rearranged further or another defect had formed. That state wasn't taken as a start.", "The search for starts, in HSE06 or r²SCAN, met a state a little under its own lowest Pd_Zr(+1), at this charge or another, in which the host had rearranged further or another defect had formed. That state wasn't taken as a start.", "In r²SCAN a carrier spread over the cell on relaxing, so there are no values.", "With no defect, this host traps two holes in HSE06 as an O–O bond, and this level is little deeper than that, if at all. "]}, "run_times": ["HSE06 relaxation and search for lower electronic states in our DFT code, 4 runs (144 atoms): 29 to 53 s each on one H100.", "HSE06 in our DFT code: both charges' relaxations, the points of both curves, and the searches for lower electronic states (144 atoms): 243 s on one H100.", "HSE06 relaxation of the perfect supercell, and band edges in the primitive cell, in our DFT code (144 atoms): 16 s on one H200.", "HSE06 electron–phonon couplings with the band edges in our DFT code (144 atoms): 104 s on one H100.", "DD-r²SCAN in our DFT code: both charges' relaxations, the points of both curves, and the searches for lower electronic states (144 atoms): 304 s on one H100.", "DD-r²SCAN relaxation of the perfect supercell, and band edges in the primitive cell, in our DFT code (144 atoms): 24 s on one H200.", "HISS in our DFT code: both charges' relaxations, the points of both curves, and the searches for lower electronic states (144 atoms): 271 s on one H100.", "HISS relaxation of the perfect supercell, and band edges in the primitive cell, in our DFT code (144 atoms): 33 s on one H200.", "r²SCAN in our DFT code: both charges' relaxations, the points of both curves, and the searches for lower electronic states (144 atoms): 986 s on 32 vCPUs (Intel Xeon 6975P-C).", "r²SCAN relaxation of the perfect supercell, and band edges in the primitive cell, in our DFT code (144 atoms): 12 s on 32 vCPUs (AMD EPYC)."]}